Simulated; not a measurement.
{"formula": "BiGaAl2Se6", "space_group": "C2/c", "property": "orbital make-up of the electronic states", "method": {"name": "r²SCAN+rVV10, with Löwdin's projections of the states", "program": "our DFT code", "known_error": "In our tests on 61 crystals, our DFT code and VASP agreed within 0.05 eV on a centre and 1 point on a share nine times in ten, but another choice of orbitals often changes a share by 10 to 60% of itself, and typically moves a centre by 0.1 eV, or by 0.3 for an early metal's d and 0.7 for a metal's p."}, "notes": ["Our DFT code projects the states on free atoms' orbitals, made orthogonal by Löwdin's method, and our own script averages over energy, so counts and shares are approximate.", "A shell's centre is the mean energy of the middle 80% of its filled states, over all its element's atoms, and its marks are the means around their 10% and 90% points. Its count includes its share of the bonds, so a formally empty shell has one too.", "Energies are from the valence-band top, and states are counted down to −17 eV. A shell may have gaps between its marks, so its centre is a mean and needn't be a level. Weight in a distant band can pull a mark far out, and the centre too.", "The shares of the highest filled and the lowest empty state are means over any states that are degenerate with them. Those within 0.3 eV can differ, since a flatter band nearby can outweigh that state.", "The rest of the states lies in shells that aren't named, such as most elements' outer s, or in no orbital, as between the atoms.", "These states are calculated without spin–orbit coupling, which would split Bi 6p and Se 4p.", "The remaining notes are on the crystal's structure and ground state.", "Without spin–orbit coupling, the gap in r²SCAN+rVV10 of a compound of Pb, Bi or Po can be far wider than the real one, as it is in PbTe and Bi₂Te₃.", "With spin–orbit coupling a gap in r²SCAN+rVV10 is usually too narrow, so it needn't be nearer the real one than the gap without."], "structure": {"cell": {"a": 13.541, "b": 12.949, "c": 6.958, "beta": 112.06}, "sites": [["Bi", "4e", 0, 0.09, 0.25], ["Ga", "4e", 0, 0.8203, 0.25], ["Al", "8f", 0.0723, 0.413, 0.1248], ["Se", "8f", 0.1221, 0.4277, 0.5018], ["Se", "8f", 0.1274, 0.2503, 0.0683], ["Se", "8f", 0.129, 0.0663, 0.6891]], "relaxed_in": "r²SCAN+rVV10", "starting_structure": "a calculated one from the Alexandria database"}, "values": {"filled_shells": {"Bi 6s": {"electrons_per_atom": 2.0, "centre_eV": -9.8, "lower_mark_eV": -13.3, "upper_mark_eV": -3.3}, "Bi 6p": {"electrons_per_atom": 2.3, "centre_eV": null, "lower_mark_eV": null, "upper_mark_eV": -1.4}, "Ga 4s": {"electrons_per_atom": 1.0, "centre_eV": -6.93, "lower_mark_eV": -13.3, "upper_mark_eV": -4.5}, "Ga 4p": {"electrons_per_atom": 1.7, "centre_eV": null, "lower_mark_eV": null, "upper_mark_eV": -1.5}, "Al 3p": {"electrons_per_atom": 1.7, "centre_eV": null, "lower_mark_eV": null, "upper_mark_eV": -2.0}, "Se 4p": {"electrons_per_atom": 4.5, "centre_eV": -2.35, "lower_mark_eV": -5.2, "upper_mark_eV": -0.6}}, "shares_within_0.3_eV_of_the_valence_band_top_percent": {"Se 4p": 87, "Bi 6s": 7, "Al 3p": 2, "Bi 6p": 1, "Ga 4p": 1, "the rest": 3}, "shares_within_0.3_eV_of_the_conduction_band_bottom_percent": {"Bi 6p": 44, "Se 4p": 23, "Ga 4s": 6, "Al 3p": 5, "Ga 4p": 5, "the rest": 16}, "shares_of_the_highest_filled_state_percent": {"Se 4p": 89, "Bi 6s": 8, "Bi 6p": 1, "Al 3p": 1, "the rest": 2}, "shares_of_the_lowest_empty_state_percent": {"Bi 6p": 42, "Se 4p": 17, "Ga 4p": 10, "Al 3p": 3, "Ga 4s": 1, "the rest": 27}}, "ground_state": {"method": "r²SCAN+rVV10", "program": "our DFT code", "energy_above_hull_meV_per_atom": 60, "magnetic_order": "none"}, "notes_on_the_results": {"notes": ["Part of Bi 6p lies far down, among the s bands, which pull its lower mark down to −9.7 eV, and can pull its centre too, which comes out at −3.31 eV, so neither is given as a value.", "Part of Ga 4p lies far down, among the s bands, which pull its lower mark down to −12.8 eV, and can pull its centre too, which comes out at −5.68 eV, so neither is given as a value.", "Part of Al 3p lies far down, among the s bands, which pull its lower mark down to −13.4 eV, and can pull its centre too, which comes out at −6.21 eV, so neither is given as a value."]}, "run_times": {"this_property": ["Our DFT code, r²SCAN+rVV10 single point with density of states (20 atoms, 36 k-points, 324-point k-mesh for the density of states): 63 s on 16 vCPUs (AMD EPYC)."]}}